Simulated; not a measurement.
{"formula": "InGaS3", "space_group": "Cmc2_1", "property": "Raman spectrum", "method": {"name": "harmonic modes at Γ, from force constants by displacements in r²SCAN+rVV10, and Born charges and Raman tensors by perturbation theory in r²SCAN, with Placzek's formula for a powder's areas at 532 nm and 300 K, off resonance", "program": "The DFT code, with our own scripts for the modes, their symmetries and their areas", "known_error": "In our tests on 40 insulators, half of 110 measured Raman lines were met within 1.4%, and nine in ten within 7%; the line of largest area was the one that is measured strongest in 8 of 10 crystals (whose spectra we took from memory), and no efficiency was set against a measured one."}, "notes": ["Strongest means of largest area. Widths aren't calculated, and a narrow line may stand taller.", "Only a few kinds of bond are examined in naming a mode's motion, so it may also stretch others.", "The remaining notes are on the crystal's structure and ground state.", "The gap in r²SCAN+rVV10 is typically 20 to 30% too narrow, by our tests."], "caution": "Some of these results are doubtful; see the notes after them.", "structure": {"cell": {"a": 3.763, "b": 19.235, "c": 6.157}, "sites": [["In", "4a", 0, 0.1667, 0], ["Ga", "4a", 0, 0.3856, 0.0555], ["S", "4a", 0, 0.0646, 0.7064], ["S", "4a", 0, 0.2797, 0.2402], ["S", "4a", 0, 0.3969, 0.6948]], "relaxed_in": "r²SCAN+rVV10", "starting_structure": "a calculated one from the Materials Project"}, "values": {"lines_allowed_by_symmetry": 27, "strongest_line_cm-1": 106, "strongest_line_percent_of_area": 20, "strongest_line_efficiency_1e-9_per_cm_per_sr": 810, "total_efficiency_1e-9_per_cm_per_sr": 4000, "lines": [{"frequency_cm-1": 43, "symmetry": "A2", "area_percent_of_strongest": null, "kinetic_energy_and_motion": "In 54%, S 26%, Ga 20%"}, {"frequency_cm-1": 56, "symmetry": "B2", "area_percent_of_strongest": 5, "kinetic_energy_and_motion": "Ga 35%, In 34%, S 32%"}, {"frequency_cm-1": 72, "symmetry": "A1", "area_percent_of_strongest": 90, "kinetic_energy_and_motion": "Ga 62%, S 28%"}, {"frequency_cm-1": 91, "symmetry": "A2", "area_percent_of_strongest": 2, "kinetic_energy_and_motion": "Ga 54%, In 27%, S 19%"}, {"frequency_cm-1": 98, "symmetry": "B1", "area_percent_of_strongest": 5, "kinetic_energy_and_motion": "Ga 48%, In 35%, S 18%"}, {"frequency_cm-1": 102, "symmetry": "B2", "area_percent_of_strongest": 7, "kinetic_energy_and_motion": "Ga 46%, In 34%, S 20%"}, {"frequency_cm-1": 106, "symmetry": "A1", "area_percent_of_strongest": 100, "kinetic_energy_and_motion": "In 76%, S 17%"}, {"frequency_cm-1": 125, "symmetry": "A1", "area_percent_of_strongest": 68, "kinetic_energy_and_motion": "S 43%, In 36%, Ga 21%"}, {"frequency_cm-1": 165, "symmetry": "B2", "area_percent_of_strongest": "<1", "kinetic_energy_and_motion": "In 58%, S 33%"}, {"frequency_cm-1": 173, "symmetry": "B1", "area_percent_of_strongest": 15, "kinetic_energy_and_motion": "S 92%"}, {"frequency_cm-1": 184, "symmetry": "A2", "area_percent_of_strongest": 1, "kinetic_energy_and_motion": "S 98%"}, {"frequency_cm-1": 185, "symmetry": "A1", "area_percent_of_strongest": 3, "kinetic_energy_and_motion": "S 95%"}, {"frequency_cm-1": 210, "symmetry": "B2", "area_percent_of_strongest": "<1", "kinetic_energy_and_motion": "S 90%"}, {"frequency_cm-1": 220, "symmetry": "A1", "area_percent_of_strongest": 16, "kinetic_energy_and_motion": "S 79%, In 15%"}, {"frequency_cm-1": 250, "symmetry": "B2", "area_percent_of_strongest": 3, "kinetic_energy_and_motion": "S 68%, In 19%"}, {"frequency_cm-1": 256, "symmetry": "B1", "area_percent_of_strongest": 16, "kinetic_energy_and_motion": "S 78%, In 18%"}, {"frequency_cm-1": 261, "symmetry": "A2", "area_percent_of_strongest": 3, "kinetic_energy_and_motion": "S 80%, In 18%"}, {"frequency_cm-1": 267, "symmetry": "A1", "area_percent_of_strongest": 52, "kinetic_energy_and_motion": "S 62%, Ga 26%"}, {"frequency_cm-1": 280, "symmetry": "B2", "area_percent_of_strongest": 6, "kinetic_energy_and_motion": "S 84%, Ga 15%"}, {"frequency_cm-1": 318, "symmetry": "A2", "area_percent_of_strongest": 2, "kinetic_energy_and_motion": "S 76%, Ga 23%; stretches Ga–S"}, {"frequency_cm-1": 319, "symmetry": "B1", "area_percent_of_strongest": 5, "kinetic_energy_and_motion": "S 78%, Ga 22%; stretches Ga–S"}, {"frequency_cm-1": 322, "symmetry": "B2", "area_percent_of_strongest": 12, "kinetic_energy_and_motion": "S 70%, Ga 29%; stretches Ga–S"}, {"frequency_cm-1": 322, "symmetry": "A1", "area_percent_of_strongest": 71, "kinetic_energy_and_motion": "S 80%, Ga 19%; stretches Ga–S"}, {"frequency_cm-1": 336, "symmetry": "B2", "area_percent_of_strongest": "<1", "kinetic_energy_and_motion": "S 90%; stretches Ga–S"}, {"frequency_cm-1": 346, "symmetry": "A1", "area_percent_of_strongest": 2, "kinetic_energy_and_motion": "S 82%; stretches Ga–S"}, {"frequency_cm-1": 389, "symmetry": "A1", "area_percent_of_strongest": 5, "kinetic_energy_and_motion": "S 80%, Ga 20%; stretches Ga–S"}, {"frequency_cm-1": 392, "symmetry": "B2", "area_percent_of_strongest": 1, "kinetic_energy_and_motion": "S 79%, Ga 21%; stretches Ga–S"}], "optical_modes_by_where_symmetry_allows_them": {"Raman": "5A2", "Raman and infrared": "9A1 + 4B1 + 9B2"}, "mean_electronic_permittivity": 5.94}, "ground_state": {"method": "r²SCAN+rVV10", "program": "dft", "energy_above_hull_meV_per_atom": 0, "magnetic_order": "none"}, "notes_on_the_results": {"notes": ["Its lines under 50 cm⁻¹ aren't counted among the strongest, in the shares or in the efficiencies. They lie close to the laser's own line, and their areas go nearly as the inverse square of an unsure frequency. As calculated, and in percent of the strongest line above 50 cm⁻¹, the area is 26 at 43 cm⁻¹.", "The line at 72 cm⁻¹ is 90% as strong as the strongest, so a small error could make them change places.", "In the vibration at 106 cm⁻¹, with the largest move of an atom taken as 0.1 Å, the first-order changes of length include −0.03 to +0.11 Å for In–S (2.54 to 2.68 Å long, and changing most at 2.63).", "For the three strongest lines above 50 cm⁻¹, the sites with at least 15% of the kinetic energy are: In (76%) in the A1 line at 106 cm⁻¹; Ga (62%) in the A1 line at 72 cm⁻¹; S1 (70%) and Ga (19%) in the A1 line at 322 cm⁻¹. An element's sites are numbered in the structure's order.", "With a least direct gap of only 2.38 eV in r²SCAN+rVV10, the Raman strengths are rough, and in our test a gap of 1.2 eV gave ZnO the wrong strongest line. They grow fast as a gap narrows, so any error in the gap shows in them, and a laser of 2.33 eV that is near the real gap, or above it, gives other strengths, by resonance.", "Polar modes are given at their transverse frequencies, with only the Raman area that is scattered within about 15 cm⁻¹ of those. Their longitudinal and oblique waves scatter at other frequencies, up to 419 cm⁻¹, and are left out of the lines, the total and the shares.", "In its harmonic spectrum, by frozen waves, a mode at Γ or on the zone's boundary is too soft, beside the calculation's noise, to be sure of its frequency or that it's real."]}, "run_times": {"this_property": ["r²SCAN+rVV10 finite-difference Γ-point phonons with their ground state (10 atoms, 60 k-points): 56 s on 16 vCPUs (AMD EPYC).", "r²SCAN DFPT permittivity and Born charges with their ground state (10 atoms, 60 k-points, further k-points of its own for the field's response): 32 s on 4 vCPUs (AMD EPYC 9R45).", "r²SCAN DFPT Raman tensors and χ⁽²⁾ with their ground state (10 atoms, 48 k-points, 162-point k-mesh for the density and further k-points of its own for the field's response): 2.6 min on 16 vCPUs (AMD EPYC).", "Together these used 59 vCPU-minutes."]}}